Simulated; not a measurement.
{"formula": "Ba3Ta6Si4O26", "space_group": "P-62m", "property": "surface energy and band edges", "of": {"face": "(1 0 -1 0)", "termination": "2 O, with Ba at 0.90 Å beneath it as cut"}, "method": {"name": "r²SCAN on a slab, with HSE06 for the band edges that are marked so", "program": "dft", "known_error": "In our tests on ten faces, ionisation energies were on average 0.4 eV off in HSE06 and 0.8 in r²SCAN, and up to 1.1 and 1.7 too low (MgO), and seven faces' affinities 0.3 and 0.4 eV off on average, and up to 0.9 and 1.2; the surface energy is untested."}, "notes": ["The band edges are the crystal's own, and leave out the face's states in the gap.", "The cut isn't flat, but goes round some atoms.", "The cut breaks 11.4 Ba–O (2.88 to 2.96 Å) and 5.7 Ta–O (2.05 Å) bonds per nm², for the two new faces together.", "The slab is bare and stoichiometric. A learned potential (PET-OMat) chose its cut and starting positions, from which r²SCAN relaxed it, with its middle held. A reconstruction may have been missed.", "The values leave out spin–orbit coupling.", "The remaining notes are on the crystal's structure and ground state.", "In a wide-gap oxide of Ti, V, Nb, Ta, Mo or W, the gap in r²SCAN is typically 0 to 15% below the measured edge of absorption, by our tests."], "values": {"surface_energy_J_per_m2": 1.16, "ionisation_energy_eV": 7.7, "electron_affinity_eV": 4.06, "ionisation_energy_hse06_eV": 8.47, "electron_affinity_hse06_eV": 3.82, "gap_at_face_eV": 2.41, "filled_surface_states_above_valence_top_eV": 1.23, "tensile_surface_stress_averaged_over_directions_N_per_m": 1.7, "outer_atoms_move_out_from_slab_middle_A": {"O": -0.05}}, "structure": {"cell": {"a": 9.034, "c": 7.737}, "sites": [["Ba", "3f", 0.3972, 0, 0], ["Ta", "6i", 0.7618, 0, 0.256], ["Si", "4h", "1/3", "2/3", 0.2933], ["O", "2d", "1/3", "2/3", 0.5], ["O", "3f", 0.773, 0, 0], ["O", "3g", 0.7197, 0, 0.5], ["O", "6i", 0.1786, 0, 0.2676], ["O", "12l", 0.1826, 0.6948, 0.2151]], "relaxed_in": "r²SCAN", "starting_structure": "a measured one from the Crystallography Open Database", "slab": {"atoms": 117, "thickness_A": 23.5, "surface_cell": {"a": 7.74, "b": 9.03, "gamma": 90.0}}}, "ground_state": {"method": "r²SCAN", "program": "dft", "energy_above_hull_meV_per_atom": 0, "magnetic_order": "none"}, "run_times": {"this_property": ["The learned potential PET-OMat, first guess at the structure, which DFT may not use (39 atoms): 13 s on 4 vCPUs (Intel Xeon).", "The learned potential PET-OMat, screening and relaxations of candidate slabs, 4 runs: from 3.6 min (at most 128 atoms, 1 face) to 16 min (at most 200 atoms, 5 faces) on 16 vCPUs, summing to 35 min.", "r²SCAN relaxation in a fixed cell, 6 runs (cell with vacuum): from 55 s (117 atoms, 4 k-points, 7 steps) to 7.2 min (195 atoms, 15 k-points, 10 steps) on 16 vCPUs (AMD EPYC), summing to 16 min.", "r²SCAN single point, 12 runs: from 17 s (78 atoms, 4 k-points, cell with vacuum) to 5.6 min (195 atoms, 28 k-points, cell with vacuum) on 16 vCPUs (AMD EPYC), summing to 22 min.", "r²SCAN single point (39 atoms, 36 k-points): 31 s on 4 vCPUs (AMD EPYC).", "r²SCAN single point, 3 runs: from 26 s (39 atoms, 36 k-points) to 86 s (78 atoms, 9 k-points, cell with vacuum) on 4 vCPUs (Intel Xeon 6975P-C), summing to 3.0 min.", "r²SCAN single point with band energies, 2 runs (117 atoms, 9 k-points, cell with vacuum): 74 s (bands at 6 k-points) and 2.2 min (bands at 14 k-points) on 16 vCPUs (AMD EPYC).", "r²SCAN single point with band energies, 2 runs (39 atoms, bands at 1 k-point): 18 s (12 k-points) and 29 s (3×3×3 k-mesh) on 4 vCPUs (AMD EPYC).", "HSE06 single point (39 atoms, 12 k-points): 32 s on 16 vCPUs (AMD EPYC).", "HSE06 single point, 3 runs (cell with vacuum): from 67 s (78 atoms, 4 k-points) to 10 min (117 atoms, 6 k-points) on 16 vCPUs (AMD EPYC), summing to 13 min.", "r²SCAN relaxation in a fixed cell (78 atoms, 4 k-points, cell with vacuum, 9 steps): 23 s on 16 vCPUs (AMD EPYC).", "Together these used 25 vCPU-hours.", "These runs were for 3 cuts of its faces together."]}}